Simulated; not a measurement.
{"formula": "NiOsF6", "space_group": "R-3", "property": "relaxed structure and formation energy", "method": {"name": "r²SCAN+U (U = 2.4 eV on Ni)", "program": "our DFT code", "known_error": "On oxides and halides with a U in our tests, it missed measured formation enthalpies by 0.03 eV per atom and volumes by 1% on average. Its competing phases and elements may have used any of our builds. Put on one zero, their energies agreed within 0.13 meV per atom in nine of ten, but about one magnetic run in fifty ended in another state."}, "notes": ["A learned potential took the relaxation's first steps, and DFT finished it. No distortion of lower symmetry was looked for, except any that an order of spins or orbitals brings, so the crystal may be unstable against one.", "The values with spin–orbit coupling rest on a further run, with no atom moved and the spins started along c. All the others leave it out. In our tests on six compounds, our DFT code and VASP differed by 0.01 eV per atom on average in the coupling's effect on the formation energy.", "The hull is built from a list of measured and predicted phases of these elements, in the same method. Most of those were relaxed by a learned potential and then loosely by DFT, which in a few left the potential's cell as it was.", "The energies of the metals with a U, and of O₂, F₂ and Cl₂, each have a shift that is fitted to measured formation enthalpies.", "In our tests on fluorides of Cr and Co, the method favoured the metal's higher valence by about 0.2 eV per metal atom, which bears on the energy above the hull.", "The formation energy is relative to Ni's fitted energy, hcp Os and F₂'s fitted energy.", "Our list of phases has no other structure of this formula, so none was compared.", "Its gap is called direct or indirect in the zone of the magnetic cell, which is twice as large as the crystal's primitive cell and folds its bands.", "The magnetic orders were compared without spin–orbit coupling, which is strong on Os, and can change which is lowest.", "r²SCAN+U can choose the wrong magnetic order, or give one to a crystal that really has none."], "caution": "Some of these results are doubtful; see the notes after them.", "values": {"formation_energy_eV_per_atom": -2.03, "energy_above_hull_meV_per_atom": 8, "band_gap_eV": 0.69, "gap_is_direct": false, "least_direct_gap_eV": 0.71, "density_g_per_cm3": 6.13, "volume_Å3_per_atom": 12.28, "magnetic_order": "antiferromagnetic", "kind_of_order_is_decided_in_this_method": true, "net_moment_μB_per_formula_unit": 0.0, "formation_energy_with_spin_orbit_eV_per_atom": -2.045, "band_gap_with_spin_orbit_eV": 0.7, "dimensions_of_bonding": 3, "is_polar": false, "nearest_neighbours_Å": {"Os–F": 1.95, "Ni–F": 2.0}, "neighbours": {"Ni": "6 F at 2.00 Å [NiF₆ octahedron]", "Os": "6 F at 1.95 Å [OsF₆ octahedron]", "F": "1 Os at 1.95 Å and 1 Ni at 2.00 Å (Os–F–Ni 137°)"}, "shortest_distances_of_other_pairs_Å": {"Ni–Os": 3.68}, "lowest_mixture_of_other_formulas": [{"formula": "OsF5", "space_group": "P2_1/c", "share_of_atoms": 0.6, "formation_energy_eV_per_atom": -1.953, "structure_is_from": "the Materials Project"}, {"formula": "NiF2", "space_group": "P4_2/mnm", "share_of_atoms": 0.375, "formation_energy_eV_per_atom": -2.309, "structure_is_from": "the Materials Project"}, {"formula": "Os", "share_of_atoms": 0.025}], "energy_above_that_mixture_meV_per_atom": 8}, "structure": {"cell": {"a": 4.963, "c": 13.821}, "sites": [["Ni", "3a", 0, 0, 0], ["Os", "3b", 0, 0, 0.5], ["F", "18f", 0.0073, 0.3584, 0.2496]], "relaxed_in": "r²SCAN+U (U = 2.4 eV on Ni)", "before_relaxation": {"source": "a calculated one, made by putting other elements into a structure from the Materials Project or the Crystallography Open Database and relaxing it with the learned potential PET-OMat", "space_group": "R-3", "cell": {"a": 5.076, "c": 14.012}, "sites": [["Ni", "3a", 0, 0, 0], ["Os", "3b", 0, 0, 0.5], ["F", "18f", 0.0059, 0.3651, 0.2492]]}}, "notes_on_the_results": {"notes": ["Through its 6 F, Ni shares corners with 6 Os. Through its 6 F, Os shares corners with 6 Ni.", "The relaxed crystal is itself among the listed phases, one from Alexandria.", "In its magnetic order, a distortion strains the crystal by up to 0.9% and shifts atoms by up to 0.03 Å, which is averaged out in the structure that is given. Before that averaging, Os has 6 F (2 at 1.93, 2 at 1.95 and 2 at 1.97 Å); Ni has 6 F (2 at 1.98, 2 at 2.00 and 2 at 2.02 Å).", "Occupations of the d shells' natural orbitals, out of 1 for each spin, with U = 2.4 eV on Ni: Ni, majority 1.00 × 3, 0.99 × 2 and minority 1.00 × 3, 0.11, 0.09.", "The crystal has moments on Os, which has no U, and in our tests on such compounds the gap in r²SCAN+U was typically a third of HSE06's."]}, "run_times": {"relaxation_and_ground_state": ["Our DFT code, r²SCAN+U single point, 7 runs (spin-polarised): from 10 s (8 atoms, 5×5×5 k-mesh, light settings) to 19 s (16 atoms, 108 k-points, light settings) on 4 vCPUs, summing to 98 s.", "Our DFT code, r²SCAN+U single point (8 atoms, 10×10×10 k-mesh, spin-polarised): 18 s on 16 vCPUs (AMD EPYC).", "Our DFT code, r²SCAN+U search for the lowest filling of the orbitals (8 atoms, 3×3×3 k-mesh, spin-polarised, light settings): 43 s on 4 vCPUs (AMD EPYC).", "Our DFT code, r²SCAN+U relaxation (8 atoms, 432 k-points, spin-polarised, 6 steps): 47 s on 16 vCPUs (AMD EPYC).", "Our DFT code, r²SCAN+U single point, 5 runs (8 atoms, light settings): from 5 s (6×6×6 k-mesh) to 14 s (5×5×5 k-mesh, spin-polarised) on 4 vCPUs, summing to 54 s.", "Our DFT code, r²SCAN+U single point, 20 runs (spin-polarised): from 7 s (16 atoms, 108 k-points, light settings) to 80 s (32 atoms, 128 k-points) on 16 vCPUs, summing to 9.6 min.", "Our DFT code, r²SCAN+U relaxation, 8 runs (spin-polarised): from 18 s (16 atoms, 96 k-points, 9 steps) to 3.4 min (32 atoms, 48 k-points, 10 steps) on 16 vCPUs, summing to 12 min.", "Our DFT code, r²SCAN+U single point with band energies, 3 runs (16 atoms, spin-polarised): from 8 s (60 k-points, bands at 12 k-points) to 25 s (256 k-points, bands at 292 k-points) on 16 vCPUs (AMD EPYC), summing to 54 s.", "Our DFT code, r²SCAN+U+SOC single point with band energies (16 atoms, 60 k-points, bands at 12 k-points): 36 s on 16 vCPUs (AMD EPYC).", "Together these used 6.7 vCPU-hours."]}}